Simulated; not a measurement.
{"what": "the N 1s, Zr 3d, Hf 4f and O 1s XPS lines at a defect", "defect": "a vacancy of O", "passivant": "N", "place": "0.3 Å into the orthorhombic Hf₀.₅Zr₀.₅O₂ from interface 1, orthorhombic Hf₀.₅Zr₀.₅O₂(100) under amorphous SiO₂", "stack": "orthorhombic Hf₀.₅Zr₀.₅O₂(100) on amorphous SiO₂", "series": ["XPS lines: the passivants of one O vacancy (at O233, a vacancy of O) in a stack of orthorhombic Hf₀.₅Zr₀.₅O₂(100) on amorphous SiO₂, by the passivant"], "model": "The clean cell has 261 atoms and is 11.3 × 11.3 Å in the plane. It repeats 13 Å of orthorhombic Hf₀.₅Zr₀.₅O₂ and 13 Å of amorphous SiO₂, with no vacuum. The periodic stack has 13 Å of orthorhombic Hf₀.₅Zr₀.₅O₂(100), at its own lattice, and 13 Å of amorphous SiO₂, with two abrupt interfaces and no hydrogen. The crystal's longest axis is normal to the interfaces, so it is polarised along them, and not across them. The glass was melted and quenched between the crystal's faces, with springs to keep the crystal whole, on the learned potential NEP89, and then annealed on the learned potential PET-MAD, while a restraint kept the layers from polarising along the normal. This one was chosen from 8 that r²SCAN relaxed, by their energies, gaps, built-in fields and odd coordinations. It was made with Hf, of which Zr then replaced half, in an ordered pattern. r²SCAN aged it by keeping whichever of 252 local disturbances lowered it, and relaxed its atoms and its period. It is one model of many possible local structures.", "method": "XPS binding energies by ΔSCF in VASP 6.6.1, with plane waves to 420 eV and PAW potentials, in the screened hybrid HSE06, the meta-GGA r²SCAN and the GGA PBEsol, each self-consistent. A binding energy is the total energy with one core electron taken from one atom, less the ground state's, with the atoms held. The valence electrons relax about the hole. The hole is spherical and has no spin, and the other core electrons are frozen, so there are no multiplets, spin–orbit splittings, satellites or widths. The structures were relaxed beforehand in our DFT code's HSE06. The runs have the one k-point (¼, ¼, ¼). The electron leaves the cell, and the hole's periodic images are removed by this study's own solution of Komsa and Pasquarello's model, with the layers' calculated optical permittivities. That leaves a lone hole at its nearest interface, with the thick layer on each side going on for ever, and with any layer of under 8.5 Å between them as it is. No layer has free carriers. The defect has the lowest form that a search found near its site, from starts that were built by rule or proposed by learned potentials. It's named as it was built, and its bonds show what it became. Only a few of the added and near atoms have a hole. Most near ones were picked for a bond to an added atom or for the largest change of their potential in our DFT code, so they aren't typical. Each charge has the spin that a search for lower electronic states found in our DFT code, and keeps it with the hole. Of the charges that stayed at the defect, those given are up to three that HSE06 has lowest as the Fermi level crosses the gap of orthorhombic Hf₀.₅Zr₀.₅O₂, with the one at its top, and the neutral one of a bare O vacancy. None under −4 was tried, and those over +4 only for some impurities and added protons. The defect's own images are removed by that model too, with static permittivities, and its cell is lined up with the clean stack at the far atoms. The PAW files are Hf_sv_GW, N, O, Si_GW and Zr_sv. VASP's warning from BRMIX comes once, as a charged cell's run starts from neutral atoms' densities, and is harmless there. Where mixing didn't settle, a run went on by direct minimisation, and any error from FEXCP is that first try's.", "known_errors": "Against measurements, this study's HSE06 values (r²SCAN's at metals) were off on average by 0.32 eV (28.4%) in 55 shifts of atoms at interfaces or defects (with the right sign in 50 of the 51 of 0.3 eV or more), 0.33 eV (12.1%) in 16 shifts between layers (with the right sign in 16 of the 16 of 0.3 eV or more) and 0.42 eV (42% of a typical shift of 1 eV) in 38 lines counted from another element's or from a metal's Fermi level. Our marks are 25% with nine right signs in ten for each of the first two groups, and 0.5 eV for the third. By those, the first misses. Without GeO₂'s values, whose miss led us to change Ge's PAW file, the first group was 0.29 eV (26.6%) off, and the first misses. 49 more measured values have no calculated one. A measured peak's assignment to a bonding is itself often inferred, and some were measured on another shell, as Ga's and Ge's 3d. Of the shifts in the first two groups, O's 12 were 0.50 eV (32.1%) off. As a test of the frozen core, HSE06's shifts between gas molecules were set against all-electron ΔSCF in PySCF: N 1s was, on average over 5 shifts, 0.07 eV (2%) off; Zr 3d was, in one shift, 0.09 eV (4%) too large; Hf 4f was, on average over 3 shifts, 0.29 eV (21%) too large; O 1s was, on average over 15 shifts, 0.02 eV (1%) off. In r²SCAN, a cell of twice the area moved six shifts in three clean stacks by up to 0.04 eV (4% of a shift of 1 eV), and a 4 × 4 mesh of k-points by up to 0.01. A shift between two layers includes this model's interface dipole. Its error can only be judged from the band offsets, which have the functional's own error too. Over this study's defects the size checks average 0.02, 0.03 and 0.07 eV at charges 0, ±1 and ±2 (about 9, 3 and 6% of the initial-state changes), though far-reaching forms have none. At ±3 and ±4, where few have one, the correction for the defect's images averages 0.4 eV (25%). No higher charge has one, so those are the least sure. ", "notes": ["With the defect in charge +5, the passivant has left the vacancy's neighbours, and bonds only to O225 and O229; the vacancy has moved or spread from the site that is named; O225 lies 3.1 Å from its own site in the clean stack; N262 lies 2.5 Å from the site of O233, on which it was put; 14 bonds beyond the defect's own atoms have formed or broken, so the changes include a rearrangement of the stack. ", "With the defect in charge +3, O225 lies 2.7 Å from its own site in the clean stack; 8 bonds beyond the defect's own atoms have formed or broken, so the changes include a rearrangement of the stack.", "An unpaired electron splits the lines of the atoms that it lies on, and the values are of the mean.", "No value is given where it wasn't run, as r²SCAN's hole had drawn electrons into an empty level. That is so in HSE06 for N262 in charge +5, N262 in charge +3 and O225 in charge +3.", "No value is given where the hole pulls an empty level under the filled ones, and draws electrons into it, which sudden photoemission need not do. That is so in r²SCAN and PBEsol for N262 in charge +5, O225 in charge +5, N262 in charge +3, Zr44 in charge +3 and O225 in charge +3, and in PBEsol for Hf46 in charge +3.", "A hole and its periodic images can pull an empty level under the filled ones, and the lowest state then has electrons in that level, which sudden photoemission need not put there. Where that happened or was likely, or the run didn't settle, the value is instead that of the state which direct minimisation reaches from the ground state's orbitals, with no empty bands, of which VASP warns. That is so in r²SCAN and PBEsol for Zr44 in charge +5.", "No value is given where a run didn't converge or gave no result. That is so in HSE06 for O225 in charge +5."], "conventions": "A shift is positive where the binding energy is higher, and counts from a layer's mean line in the clean stack: Zr 3d, Hf 4f and O 1s from that of the orthorhombic Hf₀.₅Zr₀.₅O₂. A mean line is that of the layer's regular inner atoms, with their mean initial state and the mean screening of up to three of them. A shift's initial-state part is that of the core's Kohn–Sham level in the ground state, and its final-state part is the rest, which comes from how the hole is screened. Each binding energy is calculated as a difference from the same line in a gas, and put on an absolute scale by the measured N 1s at 405.56 eV in NH₃ (as given in Huang, J. Chem. Theory Comput., 20, 7990, 2024) and O 1s at 539.9 eV in H₂O (as given in Huang, J. Chem. Theory Comput., 20, 7990, 2024). A shift uses no measured value. The valence edge of orthorhombic Hf₀.₅Zr₀.₅O₂ is its bulk's, at the layer's middle in the clean stack, in each functional's own bands, and a crystal's includes spin–orbit coupling. Its distance from this cell's last filled level is our DFT code's, with r²SCAN's for PBEsol. A measurement from the Fermi level is higher by that level's height over the edge. An IAO charge is an atom's charge in our DFT code's intrinsic atomic orbitals, in HSE06, without the hole. Atoms keep their numbers in the clean stack. A depth counts from the plane that divides two layers, which an interface's own atoms can lie on either side of. Interface 1 is orthorhombic Hf₀.₅Zr₀.₅O₂(100) under amorphous SiO₂. Interface 2 is orthorhombic Hf₀.₅Zr₀.₅O₂(100) over amorphous SiO₂. Added atoms follow the last. A change is an atom's binding energy with the defect, less its own in the clean stack. Places in Å count from the defect's centre, with z across the layers. In the model of the images the defect is three Gaussian charges of either sign, at that centre and 4 Å above and below it, which add up to its own and are fitted to the far atoms' levels.", "mean_lines_of_the_clean_stack": [{"line": "Hf 4f", "layer": "orthorhombic Hf₀.₅Zr₀.₅O₂", "inner_atoms": 15, "of_which_a_hole_counts_in_the_mean": 3, "shift_eV": "the zero", "Hf 4f binding energy from the valence edge of orthorhombic Hf₀.₅Zr₀.₅O₂, less that of gaseous HfF₄ from the vacuum, eV": {"HSE06": -11.66, "r²SCAN": -10.88, "PBEsol": -10.62}, "standard_deviation_of_their_initial_state_shifts_in_PBEsol_eV": 0.1, "slope_of_the_layer's_initial_state_shifts_along_z_in_PBEsol_eV_per_nm": 0.14, "part of the line that is screening by the other layers, in the continuum model, eV": 0.06}, {"line": "Zr 3d", "layer": "orthorhombic Hf₀.₅Zr₀.₅O₂", "inner_atoms": 15, "of_which_a_hole_counts_in_the_mean": 3, "shift_eV": "the zero", "Zr 3d binding energy from the valence edge of orthorhombic Hf₀.₅Zr₀.₅O₂, less that of gaseous ZrF₄ from the vacuum, eV": {"HSE06": -11.93, "r²SCAN": -11.14, "PBEsol": -10.85}, "standard_deviation_of_their_initial_state_shifts_in_PBEsol_eV": 0.07, "slope_of_the_layer's_initial_state_shifts_along_z_in_PBEsol_eV_per_nm": 0.14, "part of the line that is screening by the other layers, in the continuum model, eV": 0.05}, {"line": "O 1s", "layer": "orthorhombic Hf₀.₅Zr₀.₅O₂", "inner_atoms": 46, "of_which_a_hole_counts_in_the_mean": 3, "shift_eV": "the zero", "O 1s binding energy from the valence edge of orthorhombic Hf₀.₅Zr₀.₅O₂, eV": {"HSE06": 527.29, "r²SCAN": 527.99, "PBEsol": 528.4}, "standard_deviation_of_their_initial_state_shifts_in_PBEsol_eV": 0.2, "slope_of_the_layer's_initial_state_shifts_along_z_in_PBEsol_eV_per_nm": 0.14, "part of the line that is screening by the other layers, in the continuum model, eV": 0.05}, {"line": "O 1s", "layer": "amorphous SiO₂", "inner_atoms": 40, "of_which_a_hole_counts_in_the_mean": 3, "shift_eV": {"r²SCAN": 1.93}, "O 1s binding energy from the valence edge of orthorhombic Hf₀.₅Zr₀.₅O₂, eV": {"HSE06": 529.13, "r²SCAN": 529.92, "PBEsol": 530.24}, "standard_deviation_of_their_initial_state_shifts_in_PBEsol_eV": 0.16, "slope_of_the_layer's_initial_state_shifts_along_z_in_PBEsol_eV_per_nm": -0.28, "part of the line that is screening by the other layers, in the continuum model, eV": -0.11}], "the_same_atoms_in_the_clean_stack": [{"atom": "Zr44", "place": "1.5 Å into the orthorhombic Hf₀.₅Zr₀.₅O₂ from interface 1", "bonds_angstrom": {"O250": 2.019, "O97": 2.082, "O126": 2.084, "O103": 2.11, "O233": 2.195, "O119": 2.252, "O242": 2.482}, "iao_charge": 1.64, "Zr 3d shift, eV": {"HSE06": 0.32, "r²SCAN": 0.3, "PBEsol": 0.26}, "parts_of_PBEsol's_shift_eV": {"initial_state": 0.17, "final_state": 0.09}}, {"atom": "Hf46", "place": "1.3 Å into the orthorhombic Hf₀.₅Zr₀.₅O₂ from interface 1", "bonds_angstrom": {"O243": 1.934, "O117": 2.017, "O121": 2.048, "O225": 2.125, "O233": 2.138, "O98": 2.453, "O103": 2.643}, "iao_charge": 1.56, "Hf 4f shift, eV": {"HSE06": -0.11, "r²SCAN": -0.1, "PBEsol": -0.08}, "parts_of_PBEsol's_shift_eV": {"initial_state": -0.25, "final_state": 0.17}}, {"atom": "O225", "place": "at interface 1", "bonds_angstrom": {"Si177": 1.631, "Hf46": 2.125, "Zr45": 2.292}, "bond_angles_degrees": [92, 101, 131], "iao_charge": -0.86, "O 1s shift, eV": {"HSE06": 0.46, "r²SCAN": 0.49, "PBEsol": 0.46}, "parts_of_PBEsol's_shift_eV": {"initial_state": -0.21, "final_state": 0.67}}], "with_the_defect": [{"charge": "+5", "net_spin_moment_mu_B": 0, "Fermi levels at which our DFT code's HSE06 has it lowest of the charges that stayed at the defect, in eV over the valence edge of orthorhombic Hf₀.₅Zr₀.₅O₂ where that layer comes nearest, in a gap of 5.57 eV": [0.0], "place": "1.0 Å into the amorphous SiO₂ from interface 1", "new_bonds_angstrom": {"Zr31–O130": 2.46, "Zr42–O199": 2.38, "Zr44–O225": 2.35, "Hf48–O250": 2.22, "Hf49–O106": 2.32, "Hf50–O92": 2.63, "O135–Si169": 1.62, "Si177–O243": 1.63, "O225–N262": 1.2, "O229–N262": 1.3}, "broken_bonds_angstrom": {"Zr42–O243": 3.54, "Zr45–O225": 4.53, "Hf46–O225": 3.98, "Hf49–O229": 3.25, "Hf50–O135": 3.12, "Si177–O225": 4.38}, "atoms_with_a_hole": [{"atom": "N262", "which": "added", "place": "1.0 Å into the amorphous SiO₂ from interface 1", "bonds_angstrom": {"O225": 1.202, "O229": 1.303}, "bond_angles_degrees": [111], "iao_charge": 0.33}, {"atom": "Zr44", "which": "3.3 Å from the defect's centre", "place": "1.5 Å into the orthorhombic Hf₀.₅Zr₀.₅O₂ from interface 1", "bonds_angstrom": {"O97": 1.986, "O126": 2.01, "O250": 2.089, "O119": 2.13, "O103": 2.184, "O225": 2.353, "O242": 2.619}, "iao_charge": 1.63, "Zr 3d shift, eV": {"HSE06": 1.59, "r²SCAN": 1.49, "PBEsol": 1.37}, "parts_of_PBEsol's_shift_eV": {"initial_state": 1.39, "final_state": -0.02}, "change_eV": {"HSE06": 1.27, "r²SCAN": 1.19, "PBEsol": 1.11}, "parts_of_PBEsol's_change_eV": {"initial_state": 1.22, "final_state": -0.11}}, {"atom": "Hf46", "which": "3.8 Å from the defect's centre", "place": "1.5 Å into the orthorhombic Hf₀.₅Zr₀.₅O₂ from interface 1", "bonds_angstrom": {"O243": 1.966, "O121": 1.969, "O117": 2.034, "O98": 2.064, "O103": 2.091}, "iao_charge": 1.57, "Hf 4f shift, eV": {"HSE06": 1.15, "r²SCAN": 1.07, "PBEsol": 1.01}, "parts_of_PBEsol's_shift_eV": {"initial_state": 0.88, "final_state": 0.13}, "change_eV": {"HSE06": 1.25, "r²SCAN": 1.17, "PBEsol": 1.09}, "parts_of_PBEsol's_change_eV": {"initial_state": 1.13, "final_state": -0.04}}, {"atom": "O225", "which": "bonded to the added N", "place": "0.6 Å into the amorphous SiO₂ from interface 1", "bonds_angstrom": {"N262": 1.202, "Zr44": 2.353}, "bond_angles_degrees": [135], "iao_charge": -0.31}], "near_atoms_angstrom": {"N262": [0.0, 0.0, 0.0], "O225": [0.64, 0.94, -0.38], "O229": [0.71, -0.77, 0.77], "Si176": [-0.25, -2.04, 1.44], "O235": [-1.32, 0.6, 2.13], "O244": [-1.64, -1.92, 0.66], "O137": [0.28, -2.2, -1.46], "O243": [-3.0, 0.03, -0.74], "O126": [1.08, 0.0, -2.92], "O254": [-1.5, 2.81, 0.68], "Zr44": [1.01, 1.96, -2.47], "Hf49": [2.03, -1.62, -2.07], "Si177": [-3.03, -1.41, 0.02], "O256": [-0.39, -1.64, 2.97], "O132": [3.34, -0.49, -0.93], "Si162": [-1.75], "O250": [2.73, 1.99, -1.29], "Hf46": [-2.72, 0.85, -2.5]}, "PBEsol's initial-state changes of the near atoms' lines, with no hole, eV": {"O225 1s": 3.85, "O229 1s": 4.48, "Si176 2p": 2.32, "O235 1s": 1.12, "O244 1s": 1.76, "O137 1s": 1.31, "O243 1s": 1.85, "O126 1s": 1.06, "O254 1s": 1.2, "Zr44 3d": 1.22, "Hf49 4f": 1.09, "Si177 2p": 1.37, "O256 1s": 1.75, "O132 1s": 1.52, "Si162 2p": 0.93, "O250 1s": 1.52}}, {"charge": "+3", "net_spin_moment_mu_B": 2, "hirshfeld_spins_in_dft's_HSE06": {"Hf46": 0.1, "O225": 0.69, "N262": 0.94}, "place": "0.1 Å into the orthorhombic Hf₀.₅Zr₀.₅O₂ from interface 1", "new_bonds_angstrom": {"Zr44–O225": 2.35, "Hf48–O250": 2.43, "O135–Si169": 1.63, "Si177–O243": 1.64, "O225–N262": 1.21}, "broken_bonds_angstrom": {"Zr42–O243": 2.95, "Zr45–O225": 4.48, "Hf46–O225": 3.33, "Si177–O225": 3.9}, "atoms_with_a_hole": [{"atom": "N262", "which": "added", "place": "0.1 Å into the orthorhombic Hf₀.₅Zr₀.₅O₂ from interface 1", "bonds_angstrom": {"O225": 1.209, "Hf46": 2.164}, "bond_angles_degrees": [162], "iao_charge": -0.17}, {"atom": "Zr44", "which": "2.5 Å from the defect's centre", "place": "1.5 Å into the orthorhombic Hf₀.₅Zr₀.₅O₂ from interface 1", "bonds_angstrom": {"O126": 2.012, "O97": 2.033, "O250": 2.066, "O119": 2.206, "O103": 2.232, "O225": 2.35, "O242": 2.63}, "iao_charge": 1.61, "Zr 3d shift, eV": {"HSE06": 1.04}, "change_eV": {"HSE06": 0.72}}, {"atom": "Hf46", "which": "bonded to the added N", "place": "1.5 Å into the orthorhombic Hf₀.₅Zr₀.₅O₂ from interface 1", "bonds_angstrom": {"O121": 1.967, "O243": 1.996, "O117": 2.013, "N262": 2.164, "O103": 2.203, "O98": 2.241}, "iao_charge": 1.5, "Hf 4f shift, eV": {"HSE06": 0.7, "r²SCAN": 0.62}, "change_eV": {"HSE06": 0.81, "r²SCAN": 0.72}}, {"atom": "O225", "which": "bonded to the added N", "place": "0.6 Å into the amorphous SiO₂ from interface 1", "bonds_angstrom": {"N262": 1.209, "Zr44": 2.35}, "bond_angles_degrees": [82], "iao_charge": -0.16}], "near_atoms_angstrom": {"N262": [0.0, 0.0, 0.0], "O225": [1.02, -0.11, 0.64], "Hf46": [-1.59, -0.38, -1.42], "Zr44": [1.97, 0.63, -1.37], "O103": [0.16, 0.22, -2.61], "O254": [-0.6, 1.93], "O243": [-2.43, -1.38, 0.09], "O126": [2.05, -1.35, -1.73], "O244": [-0.31, -2.7, 1.29], "O242": [1.59, 2.54, 0.4], "Si169": [0.02, 2.9, 0.97], "O214": [-0.75, 2.98, -0.45], "O235": [-0.23, -0.54, 3.09], "O117": [-0.95, -2.04, -2.36], "O121": [-2.62, 1.27, -1.69], "Si177": [-1.92, -2.65, 0.98], "Si162": [-0.71, 0.96, 3.29]}, "PBEsol's initial-state changes of the near atoms' lines, with no hole, eV": {"O225 1s": 3.76, "Hf46 4f": 0.74, "Zr44 3d": 0.79, "O103 1s": 0.9, "O254 1s": 0.79, "O243 1s": 1.4, "O126 1s": 0.63, "O244 1s": 1.14, "O242 1s": 0.7, "Si169 2p": 0.96, "O214 1s": 0.67, "O235 1s": 0.41, "O117 1s": 0.61, "O121 1s": 0.68, "Si177 2p": 0.87, "Si162 2p": 0.45}}, {"charge": "−1", "net_spin_moment_mu_B": 0, "Fermi levels at which our DFT code's HSE06 has it lowest of the charges that stayed at the defect, in eV over the valence edge of orthorhombic Hf₀.₅Zr₀.₅O₂ where that layer comes nearest, in a gap of 5.57 eV": [2.18, 5.57], "place": "0.3 Å into the orthorhombic Hf₀.₅Zr₀.₅O₂ from interface 1", "new_bonds_angstrom": {"Zr44–N262": 2.06, "Hf46–N262": 2.05, "Si169–N262": 1.63}, "atoms_with_a_hole": [{"atom": "N262", "which": "added", "place": "0.3 Å into the orthorhombic Hf₀.₅Zr₀.₅O₂ from interface 1", "bonds_angstrom": {"Si169": 1.629, "Hf46": 2.049, "Zr44": 2.06}, "bond_angles_degrees": [102, 115, 129], "iao_charge": -1.01, "N 1s binding energy from the valence edge of orthorhombic Hf₀.₅Zr₀.₅O₂, eV": {"HSE06": 392.45, "r²SCAN": 393.12, "PBEsol": 393.67}}, {"atom": "Zr44", "which": "bonded to the added N", "place": "1.4 Å into the orthorhombic Hf₀.₅Zr₀.₅O₂ from interface 1", "bonds_angstrom": {"O250": 2.031, "N262": 2.06, "O126": 2.112, "O103": 2.138, "O97": 2.23, "O119": 2.29, "O242": 2.493}, "iao_charge": 1.56, "Zr 3d shift, eV": {"HSE06": -0.61, "r²SCAN": -0.57, "PBEsol": -0.54}, "parts_of_PBEsol's_shift_eV": {"initial_state": -0.56, "final_state": 0.02}, "change_eV": {"HSE06": -0.93, "r²SCAN": -0.87, "PBEsol": -0.8}, "parts_of_PBEsol's_change_eV": {"initial_state": -0.74, "final_state": -0.06}}, {"atom": "Hf46", "which": "bonded to the added N", "place": "1.3 Å into the orthorhombic Hf₀.₅Zr₀.₅O₂ from interface 1", "bonds_angstrom": {"O243": 1.974, "O117": 2.035, "N262": 2.049, "O121": 2.067, "O225": 2.137, "O103": 2.565, "O98": 2.704}, "iao_charge": 1.5, "Hf 4f shift, eV": {"HSE06": -0.91, "r²SCAN": -0.87, "PBEsol": -0.8}, "parts_of_PBEsol's_shift_eV": {"initial_state": -0.89, "final_state": 0.09}, "change_eV": {"HSE06": -0.8, "r²SCAN": -0.77, "PBEsol": -0.72}, "parts_of_PBEsol's_change_eV": {"initial_state": -0.64, "final_state": -0.08}}, {"atom": "O225", "which": "2.6 Å from the defect's centre", "place": "at interface 1", "bonds_angstrom": {"Si177": 1.621, "Hf46": 2.137, "Zr45": 2.222}, "bond_angles_degrees": [95, 103, 134], "iao_charge": -0.85, "O 1s shift, eV": {"HSE06": 0.11, "r²SCAN": 0.15, "PBEsol": 0.16}, "parts_of_PBEsol's_shift_eV": {"initial_state": -0.53, "final_state": 0.69}, "change_eV": {"HSE06": -0.35, "r²SCAN": -0.33, "PBEsol": -0.3}, "parts_of_PBEsol's_change_eV": {"initial_state": -0.32, "final_state": 0.02}}], "near_atoms_angstrom": {"N262": [0.0, 0.0, 0.0], "Si169": [-0.03, 1.44, 0.77], "Hf46": [-1.53, -0.97, -0.95], "Zr44": [1.76, 0.11, -1.06], "O242": [1.59, 1.94, 0.62], "O103": [0.3, -0.22, -2.58], "O225": [-0.71, -2.52, 0.28], "O214": [-0.76, 2.59, -0.12], "O254": [-0.53, 1.38, 2.27], "O121": [-2.47, 0.77, -1.54], "O126": [1.89, -1.94, -1.54], "O119": [1.27, 2.12, -2.04], "O250": [3.17, -0.41, 0.31], "O117": [-0.96, -2.39, -2.29], "O235": [0.04, -1.09, 3.34], "O243": [-3.19, -1.62, -0.1], "Si162": [-0.54, 0.4, 3.54]}, "PBEsol's initial-state changes of the near atoms' lines, with no hole, eV": {"Si169 2p": -0.9, "Hf46 4f": -0.64, "Zr44 3d": -0.74, "O242 1s": -0.49, "O103 1s": -0.23, "O225 1s": -0.32, "O214 1s": -0.37, "O254 1s": -0.52, "O121 1s": -0.23, "O126 1s": -0.27, "O119 1s": -0.27, "O250 1s": -0.37, "O117 1s": -0.28, "O235 1s": -0.24, "O243 1s": -0.39, "Si162 2p": -0.29}}], "agreement_of_the_functionals_on_the_changes": {"margin": 0.1, "all methods": {"on_each_atom's_sign": {"agree": 6, "disagree": 0}, "on_each_pair's_order": {"agree": 13, "disagree": 0, "too_close_to_tell": 2}}, "r²SCAN against HSE06": {"on_each_atom's_sign": {"agree": 6, "disagree": 0}, "on_each_pair's_order": {"agree": 13, "disagree": 0, "too_close_to_tell": 2}, "mean_difference": -0.0233, "mean_absolute_difference_as_percent_of_the_mean_size": 6.7, "mean_absolute_difference_in_changes_between_atoms_as_percent_of_their_mean_size": 6.4}, "PBEsol against HSE06": {"on_each_atom's_sign": {"agree": 5, "disagree": 0}, "on_each_pair's_order": {"agree": 8, "disagree": 0, "too_close_to_tell": 2}, "mean_difference": -0.012, "mean_absolute_difference_as_percent_of_the_mean_size": 12.6, "mean_absolute_difference_in_changes_between_atoms_as_percent_of_their_mean_size": 12.7}}, "median minutes for one hole on 32 CPUs, with each functional starting from the last one's orbitals": {"PBEsol": 7.4, "r²SCAN": 7.5, "HSE06": 41.8}, "run_times": ["single points of the ground state in VASP, in PBEsol, then r²SCAN, then HSE06, 4 runs (261 atoms): 4,338 to 9,754 s each on 32 vCPUs (AMD EPYC, Intel Xeon).", "single points with a core hole in VASP, in PBEsol, then r²SCAN, then HSE06, 24 runs (261 atoms): 2,379 to 14,152 s each on 32 vCPUs (AMD EPYC, Intel Xeon).", "single points with a core hole in VASP, in PBEsol, then r²SCAN, 5 runs (261 atoms): 2,795 to 4,521 s each on 32 vCPUs (AMD EPYC, Intel Xeon).", "single points with a core hole and no empty bands in VASP, from PBEsol's ground state, in PBEsol, then r²SCAN (261 atoms): 1,057 s on 32 vCPUs (Intel Xeon)."]}